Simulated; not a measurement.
{"formula": "CsK2CaBr5", "space_group": "Immm", "property": "spin–orbit splittings at the band edges", "method": {"name": "r²SCAN with spin–orbit coupling", "program": "dft", "known_error": "In our tests on 11 semiconductors with no atom heavier than tellurium, r²SCAN's split-off energies were typically 5% under the measured ones (in Carrier and Wei, arXiv:cond-mat/0403409), while its gaps are usually too narrow, and its spin splittings have had only one test against measurement (Sakano et al., arXiv:1205.3005)."}, "notes": ["The bands, and so the gap, were made self-consistent with spin–orbit coupling, with no atom moved.", "The crystal has an inversion, which with time reversal keeps every level twofold, so no band's spins are split.", "Coordinates of k are in the reciprocal axes of the conventional cell.", "The remaining notes are on the crystal's structure and ground state.", "The gap of a halide in r²SCAN+rVV10 is typically 25 to 35% too narrow, by our tests."], "structure": {"cell": {"a": 5.466, "b": 7.892, "c": 15.676}, "sites": [["Cs", "2a", 0, 0, 0], ["K", "4j", 0.5, 0, 0.2939], ["Ca", "2c", 0.5, 0.5, 0], ["Br", "2d", 0.5, 0, 0.5], ["Br", "8l", 0, 0.2481, 0.3665]], "relaxed_in": "r²SCAN+rVV10", "starting_structure": "a calculated one from the Alexandria database"}, "values": {"r²SCAN_gap_without_the_coupling_eV": 4.72, "r²SCAN_gap_with_the_coupling_eV": 4.68, "valence_top_at": "near k = (0.25, 0, 1)", "conduction_bottom_at": "Γ", "valence_spin_splitting_meV": 0, "valence_spin_splitting_coefficient_α_eV_Å": 0, "conduction_spin_splitting_meV": 0, "conduction_spin_splitting_coefficient_α_eV_Å": 0}, "ground_state": {"method": "r²SCAN+rVV10", "program": "dft", "energy_above_hull_meV_per_atom": 38, "magnetic_order": "none"}, "notes_on_the_results": {"notes": ["Without the coupling, neither edge is a threefold level that lies clear of the other bands, so no split-off energy is given."]}, "run_times": {"this_property": ["r²SCAN single point, 2 runs (9 atoms): 9 s (24 k-points) and 16 s (120 k-points) on 4 vCPUs (Intel Xeon).", "r²SCAN single point with band energies, 2 runs (9 atoms, 24 k-points): 10 s (bands at 17 k-points) and 17 s (bands at 47 k-points) on 4 vCPUs (Intel Xeon).", "r²SCAN+SOC single point with band energies (9 atoms, 24 k-points, with a search for the band edges over many further k-points): 18 s on 16 vCPUs (Intel Xeon).", "Together these used 8.3 vCPU-minutes."]}}